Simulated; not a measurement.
{"formula": "CaMg2Pd2As2", "space_group": "R-3m", "property": "relaxed structure and formation energy", "method": {"name": "r²SCAN", "program": "dft", "known_error": "On compounds other than oxides and halides in our tests, it missed measured formation enthalpies by 0.06 eV per atom and volumes by 1.6% on average. Its competing phases and elements may have used any of our builds. Put on one zero, their energies agreed within 0.13 meV per atom in nine of ten, but about one magnetic run in fifty ended in another state."}, "notes": ["A learned potential took the relaxation's first steps, and DFT finished it. No distortion of lower symmetry was looked for, except any that an order of spins or orbitals brings, so the crystal may be unstable against one.", "The hull is built from a list of measured and predicted phases of these elements, in the same method. Most of those were relaxed by a learned potential and then loosely by DFT, which in a few left the potential's cell as it was.", "In our tests the cohesive energies of 22 transition metals missed by 0.4 eV per atom on average, and a compound carries its elements' errors in proportion.", "The states at the Fermi level are averaged over about 0.1 eV.", "Our list of phases has no other structure of this formula, so none was compared."], "values": {"formation_energy_eV_per_atom": -0.812, "energy_above_hull_meV_per_atom": 115, "cohesive_energy_eV_per_atom": 3.59, "band_gap_eV": 0.0, "states_at_fermi_level_per_eV_per_atom": 0.21, "unenhanced_sommerfeld_coefficient_mJ_per_K2_per_mol_of_atoms": 0.49, "density_g_per_cm3": 5.71, "volume_Å3_per_atom": 18.75, "magnetic_order": "none", "dimensions_of_bonding": 3, "is_polar": false, "nearest_neighbours_Å": {"Pd–As": 2.58, "Mg–Pd": 2.68, "Ca–As": 3.14}, "neighbours": {"Ca": "6 As at 3.14 Å and 2 Mg at 3.24 Å [CaAs₆ octahedron]", "Mg": "3 Pd at 2.68 Å, 4 As (1 at 2.79 and 3 at 2.88 Å), 3 Mg at 2.90 Å and 1 Ca at 3.24 Å [MgAs₄ tetrahedron, angles 99 to 119°]", "Pd": "3 As at 2.58 Å, 3 Mg at 2.68 Å and 1 Pd at 3.18 Å", "As": "3 Pd at 2.58 Å, 4 Mg (1 at 2.79 and 3 at 2.88 Å) and 3 Ca at 3.14 Å"}, "shortest_distances_of_other_pairs_Å": {"Ca–Pd": 3.46}, "lowest_mixture_of_other_formulas": [{"formula": "CaMg2As2", "space_group": "P-3m1", "share_of_atoms": 0.476, "formation_energy_eV_per_atom": -1.137, "structure_is_from": "the Materials Project"}, {"formula": "Mg2Pd5As", "space_group": "Pbam", "share_of_atoms": 0.381, "formation_energy_eV_per_atom": -0.615, "structure_is_from": "Alexandria"}, {"formula": "CaPdAs", "space_group": "P-6m2", "share_of_atoms": 0.143, "formation_energy_eV_per_atom": -1.058, "structure_is_by_analogy": true}], "energy_above_that_mixture_meV_per_atom": 115}, "structure": {"cell": {"a": 4.384, "c": 23.654}, "sites": [["Ca", "3a", 0, 0, 0], ["Mg", "6c", 0, 0, 0.1368], ["Pd", "6c", 0, 0, 0.4328], ["As", "6c", 0, 0, 0.2547]], "relaxed_in": "r²SCAN", "before_relaxation": {"source": "a calculated one from the Alexandria database", "space_group": "R-3m", "cell": {"a": 4.409, "c": 23.847}, "sites": [["Ca", "3a", 0, 0, 0], ["Mg", "6c", 0, 0, 0.1377], ["Pd", "6c", 0, 0, 0.4332], ["As", "6c", 0, 0, 0.2562]]}}, "notes_on_the_results": {"notes": ["Through its 6 As, Ca shares faces with 2 Mg, edges with 6 Ca and 6 Pd, and corners with 18 Mg and 6 Pd. Through its 4 As, Mg shares a face with 1 Ca, edges with 3 Mg and 3 Pd, and corners with 9 Ca, 6 Mg (Mg–As–Mg 99°) and 6 Pd. Through its 3 As, Pd shares edges with 3 Ca and 3 Mg, and corners with 3 Ca, 6 Mg and 6 Pd (Pd–As–Pd 116°).", "The formation energy is relative to fcc Ca, hcp Mg, fcc Pd (ferromagnetic in r²SCAN, unlike the real metal; the moments lower that metal by about 10 meV per Pd atom) and black As (not its usual form).", "No moments survive from a start with parallel spins.", "Its electrons could fill whole bands, but these overlap the next by at least 1.28 eV."]}, "run_times": {"relaxation_and_ground_state": ["The learned potential PET-MAD, first guess at the structure, which DFT may not use (7 atoms): 12 s on 4 vCPUs (AMD EPYC).", "r²SCAN single point, 4 runs (7 atoms): from 7 s (256 k-points, light settings) to 14 s (864 k-points) on 4 vCPUs (AMD EPYC), summing to 38 s.", "r²SCAN relaxation (7 atoms, 338 k-points, 5 steps): 14 s on 4 vCPUs (AMD EPYC).", "r²SCAN single point with band energies (7 atoms, 392 k-points, bands at 180 k-points): 19 s on 4 vCPUs (AMD EPYC).", "Together these used 5.5 vCPU-minutes."]}}